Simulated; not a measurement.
{"formula": "K3GaBi2", "space_group": "Ibam", "property": "relaxed structure and formation energy", "method": {"name": "r²SCAN+rVV10", "program": "dft"}, "notes": ["The values with spin–orbit coupling rest on a further run, with no atom moved. All the others leave it out.", "The hull is built from a list of measured and predicted phases of these elements, in the same method. Most of those were relaxed by a learned potential and then loosely by DFT, which in a few left the potential's cell as it was.", "Without spin–orbit coupling, which lowers free atoms of Tl, Pb, Bi and Po, the cohesive energy is too high.", "A label such as K1 counts that element's sites, in the structure's order.", "The formation energy is relative to bcc K, α-Ga and rhombohedral Bi.", "Our list of phases has no other structure of this formula, so none was compared.", "Its two gaps alone don't show whether spin–orbit coupling has inverted the bands.", "Without spin–orbit coupling, the gap in r²SCAN+rVV10 of a compound of Pb, Bi or Po can be far wider than the real one, as it is in PbTe and Bi₂Te₃.", "With spin–orbit coupling a gap in r²SCAN+rVV10 is usually too narrow, unless the bands are inverted, so it needn't be nearer the real one than the gap without."], "caution": "Some of these results are doubtful; see the notes after them.", "structure": {"cell": {"a": 8.753, "b": 14.612, "c": 7.405}, "sites": [["K", "4a", 0, 0, 0.25], ["K", "8j", 0.1847, 0.3269, 0], ["Ga", "4b", 0.5, 0, 0.25], ["Bi", "8j", 0.1888, 0.5929, 0]], "relaxed_in": "r²SCAN+rVV10", "before_relaxation": {"source": "a calculated one from the Open Quantum Materials Database", "space_group": "Ibam", "cell": {"a": 8.977, "b": 14.675, "c": 7.559}, "sites": [["K", "4a", 0, 0, 0.25], ["K", "8j", 0.1764, 0.3244, 0], ["Ga", "4b", 0.5, 0, 0.25], ["Bi", "8j", 0.1897, 0.5904, 0]]}}, "values": {"formation_energy_eV_per_atom": -0.435, "energy_above_hull_meV_per_atom": 21, "cohesive_energy_eV_per_atom": 2.25, "band_gap_eV": 0.44, "gap_is_direct": false, "least_direct_gap_eV": 0.47, "density_g_per_cm3": 4.24, "volume_Å3_per_atom": 39.46, "magnetic_order": "none", "formation_energy_with_spin_orbit_eV_per_atom": -0.43, "band_gap_with_spin_orbit_eV": 0.06, "least_direct_gap_with_spin_orbit_eV": 0.06, "dimensions_of_bonding": 3, "is_polar": false, "nearest_neighbours_Å": {"Ga–Bi": 2.83, "K–Bi": 3.47}, "neighbours": {"K1": "4 Bi at 3.56 Å and 6 K (2 at 3.70 and 4 at 4.18 Å)", "K2": "5 Bi at 3.47 to 3.89 Å, 2 Ga at 3.53 Å and 4 K (2 at 4.18 and 2 at 4.48 Å)", "Ga": "4 Bi at 2.83 Å and 4 K at 3.53 Å", "Bi": "2 Ga at 2.83 Å (82° apart) and 7 K at 3.47 to 3.89 Å"}, "shortest_distances_of_other_pairs_Å": {"Ga–Ga": 3.7}, "lowest_mixture_of_other_formulas": [{"formula": "K6GaBi3", "space_group": "P2_1/m", "share_of_atoms": 0.535, "formation_energy_eV_per_atom": -0.49, "structure_is_by_analogy": true}, {"formula": "K2GaBi2", "space_group": "Pnma", "share_of_atoms": 0.432, "formation_energy_eV_per_atom": -0.432, "structure_is_by_analogy": true}, {"formula": "K3Ga13", "space_group": "Cmcm", "share_of_atoms": 0.033, "formation_energy_eV_per_atom": -0.21, "structure_is_from": "the Materials Project"}], "energy_above_that_mixture_meV_per_atom": 21}, "notes_on_the_results": {"notes": ["DFT reaches this structure both by itself and after a learned potential has taken the relaxation's first steps. No distortion of lower symmetry was looked for, except any that an order of spins or orbitals brings, so the crystal may be unstable against one.", "With a gap as narrow as this crystal's, r²SCAN+rVV10 can put the wrong valley lowest, as it does in Ge.", "The relaxed crystal is itself among the listed phases, one from OQMD.", "No moments survive from a start with parallel spins.", "The band gap is indirect, from a point near k = (0, 0, 0.25) to Γ. At their nearest, the two edges' k-points lie 0.21 Å⁻¹ apart. The least direct gap lies at Γ. Here k is in the reciprocal axes of the conventional cell."], "on_the_method": {"known_error": "On compounds with a large volume per atom in our tests, it missed measured formation enthalpies by 0.06 eV per atom and volumes by 1.7% on average. Its competing phases and elements may have used any of our builds. Put on one zero, their energies agreed within 0.13 meV per atom in nine of ten, but about one magnetic run in fifty ended in another state."}}, "run_times": {"relaxation_and_ground_state": ["The learned potential PET-MAD, first guess at the structure, which DFT may not use (12 atoms): 18 s on 4 vCPUs (AMD EPYC).", "r²SCAN+rVV10 single point, 3 runs (12 atoms): from 15 s (32 k-points) to 35 s (3×3×3 k-mesh, spin-polarised) on 4 vCPUs, summing to 84 s.", "r²SCAN+rVV10 relaxation, 3 runs (12 atoms): from 12 s (3×3×3 k-mesh, 4 steps) to 17 s (75 k-points, 2 steps) on 16 vCPUs (Intel Xeon), summing to 46 s.", "r²SCAN+rVV10 single point with band energies, 3 runs (12 atoms, 72 k-points): from 8 s (bands at 12 k-points) to 18 s (bands at 66 k-points) on 16 vCPUs (Intel Xeon), summing to 35 s.", "r²SCAN+rVV10+SOC single point with band energies, 2 runs (12 atoms, 32 k-points): 14 s (with a search for the band edges over many further k-points) and 17 s (bands at 11 k-points) on 16 vCPUs.", "Together these used 37 vCPU-minutes."]}}